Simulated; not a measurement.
{"formula": "V5Ge", "space_group": "Cmmm", "property": "surface energy and work function", "of": {"face": "(1 1 0)", "terminations": ["V, with V at 0.65 Å, V at 1.28 Å, V at 1.92 Å and V at 2.57 Å beneath it as cut", "Ge, with V at 0.68 Å beneath it as cut"]}, "method": {"name": "r²SCAN on a slab", "program": "dft", "known_error": "In our r²SCAN tests on four faces of Fe and Ni, work functions were 0.25 to 1.0 eV too low, and Fe's mean surface energy matched measurement; other magnets' are untested."}, "notes": ["The slab was started in the crystal's magnetic order, and no other was tried at the face.", "The surface stress is rough: in our test on one face of a metal, it went from 0.8 to 1.9 N/m with the mesh and the thickness.", "The moments are sizes, for each element's outermost atoms, however deep those lie. Each is within a sphere whose radius is about 0.4 of its atom's shortest bond, so a change in that bond at the face changes the value by that alone.", "The cut breaks 39.1 V–V (2.60 to 3.02 Å) and 29.3 V–Ge (2.60 to 2.87 Å) bonds per nm², for the two new faces together.", "The slab's two sides differ, so its energy and stress are their means, and any pair of numbers is in the order of the terminations.", "The slab is bare and stoichiometric. A learned potential (PET-OMat) chose its cut and starting positions, from which r²SCAN relaxed it, with its middle held. A reconstruction may have been missed, and no other thickness was tried."], "caution": "The crystal's structure or ground state is in some doubt; see the notes after the results.", "structure": {"cell": {"a": 4.134, "b": 12.349, "c": 3.143}, "sites": [["V", "2a", 0, 0, 0], ["V", "4i", 0, 0.3278, 0], ["V", "4j", 0, 0.161, 0.5], ["Ge", "2c", 0.5, 0, 0.5]], "relaxed_in": "r²SCAN", "starting_structure": "a calculated one from the Alexandria database", "slab": {"atoms": 36, "thickness_A": 11.8, "surface_cell": {"a": 6.29, "b": 7.23, "gamma": 115.8}}}, "values": {"mean_surface_energy_J_per_m2": 2.59, "work_function_eV": [3.92, 4.79], "mean_tensile_surface_stress_averaged_over_directions_N_per_m": 1.9, "outer_atoms_move_out_from_slab_middle_A": [{"V": -0.13}, {"Ge": -0.12}], "moment_within_spheres_of_topmost_atoms_μB": [{"V": 1.57}, {"V": 1.05}], "their_moment_within_spheres_in_the_crystal_μB": [{"V": 0.5}, {"V": 0.5}]}, "ground_state": {"method": "r²SCAN", "program": "dft", "energy_above_hull_meV_per_atom": 48, "magnetic_order": "antiferromagnetic", "kind_of_order_is_decided_in_this_method": false}, "notes_on_the_results": {"notes": ["Another cut of this face gives 2.54 J/m².", "The remaining notes are on the crystal's structure and ground state.", "The magnetic order is undecided, since the lowest states are too close to rank with confidence. Only some starts reach its moments, and DFT often gives such a metal moments that the real one lacks, so this one's may not be real."]}, "run_times": {"this_property": ["The learned potential PET-OMat, first guess at the structure, which DFT may not use (12 atoms): 12 s on 4 vCPUs (AMD EPYC).", "The learned potential PET-OMat, screening and relaxations of candidate slabs, 3 runs (at most 96 atoms): from 39 s (1 face) to 3.2 min (12 faces) on 16 vCPUs, summing to 4.7 min.", "r²SCAN relaxation in a fixed cell, 4 runs (spin-polarised, cell with vacuum): from 90 s (24 atoms, 54 k-points, 6 steps) to 4.3 min (36 atoms, 30 k-points, 10 steps) on 16 vCPUs (AMD EPYC), summing to 12 min.", "r²SCAN single point, 8 runs (spin-polarised): from 74 s (12 atoms, 1,377 k-points) to 2.9 min (36 atoms, 81 k-points, cell with vacuum) on 16 vCPUs (AMD EPYC), summing to 16 min.", "Together these used 8.8 vCPU-hours.", "These runs were for 4 cuts of its faces together."]}}